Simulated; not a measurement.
{"material": "amorphous Zr₀.₈Si₀.₂O₂ on monolayer WS₂", "family": "amorphous insulators on monolayer channels", "design": {"channel": "WS2", "host": "Zr", "guest": "Si", "share": 0.2, "nitrogen": 0}, "what": "one cell of amorphous Zr₀.₈Si₀.₂O₂", "formula": "Zr28O70Si7", "method": "Quenched from the melt with the learned potential PET-MAD, which also gave the vibrations, and relaxed with its cell in r²SCAN (our DFT code). The gap with vibrations is from one snapshot, so its difference from the gap at rest is noisy. A gap is at Γ. It passes over one filled level for every 20 anions, and up to as many empty ones that are spread over fewer than ten atoms. The optical permittivity is from r²SCAN in VASP.", "check_against_measurements": {"summary": "This method failed its check, against 20 barriers for holes by photoemission on MoS₂ and WS₂ of one or more layers. A change of insulator was 1.31 eV off (root mean square), where 0.5 was allowed and predicting no change gives 1.28. The values were 1.0 eV off, and the worst, one each of TiO₂ and ZnO, 2.5 eV. Three changes of channel on silica were 0.95 eV off, against 0.57. Six conduction edges by internal photoemission were from 0.4 eV too low to 1.4 eV too high. These figures are from before hydrogen was tethered to the anions in the melt. The channel's gap, which the barrier for electrons subtracts, is unchecked, as are the density, the permittivity and the bonds.", "properties": {}}, "caveats": ["By our own rule, a cell is partly crystallised if its cations' strongest Bragg peak is over half a perfect crystal's. Glassy ones have 0.15 to 0.4 of it, and some lie between.", "The hybrid's gaps of these glasses can miss those of real films by about 2 eV either way. Silica's is 9.9 eV against a measured 8.9 (Afanas'ev and Stesmans, 2000)."], "quench_ps": 13.8, "partly_crystallised": false, "density_g_cm3": 4.387, "optical_permittivity_zz": 3.801, "gap_ev": {"r2scan": 4.464, "hse06": 5.559, "dielectric_dependent_pbe0": 6.457, "dielectric_dependent_pbe0_with_vibrations": 6.169}, "cations": {"Si": {"anions_around": 4.0, "median_bond_angstrom": 1.629}, "Zr": {"anions_around": 6.071, "median_bond_angstrom": 2.105}}, "largest_force_left_ev_angstrom": 0.044, "structure_from_learned_potential": {"lattice_angstrom": [[11.414, 0.0, 0.0], [0.0, 11.414, 0.0], [0.0, 0.0, 11.414]], "sites_fractional": [["Si", 0.0727, 0.0759, 0.1355], ["O", 0.2447, 0.6171, 0.4743], ["O", 0.6917, 0.9755, 0.6245], ["Zr", 0.4375, 0.1913, 0.976], ["O", 0.6159, 0.6336, 0.7996], ["O", 0.5324, 0.2429, 0.6083], ["O", 0.2329, 0.9576, 0.8424], ["O", 0.0764, 0.3523, 0.8279], ["O", 0.1561, 0.0742, 0.2536], ["O", 0.023, 0.8791, 0.8427], ["O", 0.1677, 0.7691, 0.9907], ["O", 0.2837, 0.1764, 0.4248], ["O", 0.9668, 0.8728, 0.5135], ["O", 0.3812, 0.2473, 0.1438], ["Zr", 0.573, 0.0798, 0.3065], ["Si", 0.5117, 0.7329, 0.7812], ["Zr", 0.7843, 0.5745, 0.7338], ["O", 0.7785, 0.8618, 0.39], ["Si", 0.624, 0.6383, 0.2836], ["Zr", 0.7997, 0.1561, 0.1878], ["O", 0.1835, 0.5398, 0.6755], ["Zr", 0.0888, 0.7297, 0.1724], ["Zr", 0.9741, 0.4246, 0.2797], ["O", 0.7642, 0.6705, 0.2628], ["O", 0.7799, 0.9309, 0.8484], ["O", 0.6011, 0.6476, 0.4236], ["O", 0.7856, 0.6684, 0.5903], ["Zr", 0.5146, 0.3505, 0.2276], ["O", 0.2582, 0.6498, 0.1648], ["O", 0.1931, 0.4066, 0.173], ["O", 0.1248, 0.0859, 0.6665], ["O", 0.8968, 0.0219, 0.6695], ["Zr", 0.3548, 0.9837, 0.4521], ["Zr", 0.1025, 0.3781, 0.0169], ["O", 0.4239, 0.9764, 0.2766], ["Zr", 0.0663, 0.9174, 0.6546], ["O", 0.0779, 0.586, 0.2752], ["O", 0.4498, 0.1174, 0.8115], ["O", 0.216, 0.4982, 0.9387], ["Zr", 0.2345, 0.2497, 0.2552], ["Si", 0.1493, 0.6416, 0.5809], ["O", 0.9456, 0.0312, 0.188], ["Si", 0.9704, 0.3425, 0.7288], ["Zr", 0.5594, 0.8799, 0.0341], ["Zr", 0.0632, 0.9382, 0.3614], ["Zr", 0.5383, 0.0823, 0.6555], ["O", 0.9112, 0.4656, 0.7011], ["Zr", 0.4072, 0.3122, 0.5102], ["O", 0.269, 0.2748, 0.642], ["O", 0.6883, 0.1238, 0.7779], ["Zr", 0.7344, 0.2631, 0.8825], ["Zr", 0.3193, 0.6395, 0.9925], ["Zr", 0.7992, 0.8351, 0.2076], ["Zr", 0.1116, 0.1897, 0.5118], ["O", 0.5983, 0.504, 0.2392], ["O", 0.106, 0.322, 0.3696], ["O", 0.5261, 0.0371, 0.4741], ["O", 0.5163, 0.249, 0.3706], ["O", 0.1907, 0.8434, 0.2608], ["O", 0.4847, 0.7486, 0.645], ["O", 0.5052, 0.0433, 0.0332], ["O", 0.0225, 0.6339, 0.5225], ["O", 0.5637, 0.755, 0.2178], ["O", 0.8744, 0.5115, 0.3838], ["O", 0.7045, 0.4324, 0.8323], ["O", 0.2743, 0.2341, 0.8989], ["O", 0.5408, 0.8469, 0.8599], ["O", 0.724, 0.8013, 0.0396], ["Zr", 0.2502, 0.5341, 0.3079], ["O", 0.0954, 0.2119, 0.0994], ["O", 0.626, 0.2164, 0.1881], ["O", 0.9437, 0.7972, 0.0864], ["O", 0.4046, 0.7981, 0.0634], ["O", 0.4318, 0.4783, 0.5409], ["O", 0.8103, 0.2027, 0.0216], ["O", 0.0215, 0.2969, 0.6057], ["O", 0.3514, 0.3841, 0.3308], ["O", 0.3665, 0.0302, 0.6269], ["O", 0.4166, 0.4159, 0.7892], ["O", 0.8756, 0.2847, 0.2601], ["O", 0.3817, 0.814, 0.4315], ["O", 0.4505, 0.5274, 0.0338], ["O", 0.6862, 0.9797, 0.1847], ["Zr", 0.3796, 0.7874, 0.246], ["Zr", 0.8202, 0.9959, 0.4896], ["O", 0.8784, 0.2557, 0.7882], ["O", 0.4045, 0.6578, 0.8412], ["O", 0.9822, 0.0871, 0.4384], ["O", 0.1117, 0.988, 0.0335], ["Zr", 0.8675, 0.8053, 0.9285], ["O", 0.9746, 0.4505, 0.0937], ["Zr", 0.8745, 0.6774, 0.4426], ["Zr", 0.245, 0.4114, 0.7683], ["Zr", 0.2751, 0.1132, 0.7628], ["Si", 0.1395, 0.895, 0.9278], ["O", 0.1602, 0.7697, 0.6436], ["O", 0.4021, 0.6233, 0.3177], ["O", 0.1773, 0.962, 0.4895], ["O", 0.5641, 0.3105, 0.961], ["Si", 0.7736, 0.014, 0.7384], ["O", 0.969, 0.7948, 0.2998], ["O", 0.8726, 0.6578, 0.8525], ["Zr", 0.534, 0.4853, 0.8853], ["Zr", 0.4444, 0.6507, 0.5014], ["O", 0.7416, 0.1006, 0.3715]]}, "structure_after_r2scan": {"lattice_angstrom": [[11.721, 0.033, 0.116], [0.033, 10.919, 0.265], [0.116, 0.265, 11.457]], "sites_fractional": [["Si", 0.0548, 0.0854, 0.1138], ["O", 0.2503, 0.6232, 0.4964], ["O", 0.6978, 0.9742, 0.6028], ["Zr", 0.4307, 0.1841, 0.9691], ["O", 0.6124, 0.6331, 0.804], ["O", 0.5395, 0.2325, 0.6178], ["O", 0.2322, 0.9384, 0.8514], ["O", 0.0588, 0.364, 0.8388], ["O", 0.1423, 0.0956, 0.2261], ["O", 0.0188, 0.8661, 0.8472], ["O", 0.164, 0.7493, 0.9967], ["O", 0.2922, 0.1797, 0.4261], ["O", 0.976, 0.8778, 0.5041], ["O", 0.383, 0.2458, 0.1343], ["Zr", 0.5768, 0.093, 0.3055], ["Si", 0.5071, 0.7328, 0.788], ["Zr", 0.7786, 0.5769, 0.7371], ["O", 0.798, 0.8841, 0.3837], ["Si", 0.6281, 0.6606, 0.284], ["Zr", 0.7971, 0.1821, 0.1815], ["O", 0.1819, 0.5318, 0.6927], ["Zr", 0.079, 0.7064, 0.1694], ["Zr", 0.9909, 0.4338, 0.3001], ["O", 0.7635, 0.6926, 0.2647], ["O", 0.7829, 0.8512, 0.7931], ["O", 0.5971, 0.6656, 0.4225], ["O", 0.7902, 0.68, 0.5905], ["Zr", 0.5101, 0.379, 0.2061], ["O", 0.2524, 0.6278, 0.1748], ["O", 0.1562, 0.3694, 0.1734], ["O", 0.1294, 0.0752, 0.6712], ["O", 0.8951, 0.0174, 0.6647], ["Zr", 0.3573, 0.9902, 0.4539], ["Zr", 0.071, 0.3975, 0.0238], ["O", 0.4205, 0.9936, 0.2793], ["Zr", 0.0579, 0.9136, 0.6548], ["O", 0.0891, 0.5896, 0.3148], ["O", 0.451, 0.1023, 0.8121], ["O", 0.2156, 0.4787, 0.9514], ["Zr", 0.254, 0.2468, 0.2524], ["Si", 0.1511, 0.6409, 0.598], ["O", 0.9364, 0.0358, 0.1846], ["Si", 0.9674, 0.3444, 0.7334], ["Zr", 0.5577, 0.8705, 0.0358], ["Zr", 0.0726, 0.9441, 0.3508], ["Zr", 0.5418, 0.0592, 0.6586], ["O", 0.9028, 0.4685, 0.6951], ["Zr", 0.4214, 0.3001, 0.5115], ["O", 0.276, 0.2638, 0.6435], ["O", 0.6907, 0.077, 0.7886], ["Zr", 0.7253, 0.2423, 0.8625], ["Zr", 0.3167, 0.6219, 0.0089], ["Zr", 0.8153, 0.8609, 0.2031], ["Zr", 0.1242, 0.1968, 0.5181], ["O", 0.6011, 0.5245, 0.2383], ["O", 0.1329, 0.3485, 0.3924], ["O", 0.5264, 0.0422, 0.4732], ["O", 0.5132, 0.2597, 0.3622], ["O", 0.1936, 0.8421, 0.2577], ["O", 0.4789, 0.7514, 0.6524], ["O", 0.5029, 0.037, 0.0426], ["O", 0.0277, 0.6378, 0.5412], ["O", 0.5596, 0.7745, 0.2123], ["O", 0.8812, 0.5171, 0.3944], ["O", 0.6876, 0.4193, 0.8038], ["O", 0.2696, 0.2156, 0.8906], ["O", 0.5364, 0.8519, 0.8595], ["O", 0.7304, 0.8271, 0.0376], ["Zr", 0.25, 0.5346, 0.3427], ["O", 0.0424, 0.2125, 0.0425], ["O", 0.6299, 0.2454, 0.1852], ["O", 0.9447, 0.7963, 0.0834], ["O", 0.401, 0.7835, 0.0655], ["O", 0.4321, 0.4734, 0.5289], ["O", 0.7933, 0.2046, 0.0105], ["O", 0.0381, 0.3008, 0.6206], ["O", 0.3541, 0.3926, 0.3055], ["O", 0.3741, 0.012, 0.6298], ["O", 0.4066, 0.4078, 0.7972], ["O", 0.9011, 0.3144, 0.2158], ["O", 0.3788, 0.8168, 0.4318], ["O", 0.4529, 0.4959, 0.0464], ["O", 0.6975, 0.0052, 0.1924], ["Zr", 0.3678, 0.7969, 0.2454], ["Zr", 0.8334, 0.0211, 0.4783], ["O", 0.8729, 0.2466, 0.779], ["O", 0.4091, 0.6488, 0.8579], ["O", 0.9937, 0.1091, 0.4345], ["O", 0.1019, 0.9776, 0.0336], ["Zr", 0.8663, 0.7802, 0.9308], ["O", 0.0057, 0.5364, 0.117], ["Zr", 0.8891, 0.6894, 0.4507], ["Zr", 0.2379, 0.3887, 0.7816], ["Zr", 0.2809, 0.0916, 0.7616], ["Si", 0.1306, 0.8815, 0.9322], ["O", 0.1631, 0.7725, 0.6571], ["O", 0.397, 0.6313, 0.3248], ["O", 0.1797, 0.9751, 0.4778], ["O", 0.5641, 0.2944, 0.9494], ["Si", 0.7729, 0.9784, 0.7219], ["O", 0.9773, 0.7969, 0.2946], ["O", 0.8589, 0.6159, 0.8829], ["Zr", 0.529, 0.4737, 0.881], ["Zr", 0.4476, 0.658, 0.5043], ["O", 0.7453, 0.1328, 0.3697]]}, "run_times": ["r²SCAN and HSE06 on the channel in our DFT code, 2 runs (3 to 12 atoms): 22 to 28 s each on 16 vCPUs (AMD EPYC, Intel Xeon).", "melt, quench and vibrations of the glass with PET-MAD, 6 runs (105 atoms): 1,976 to 2,163 s each on 4 vCPUs (AMD EPYC).", "r²SCAN relaxation of the glass in our DFT code, 6 runs (105 atoms): 172 to 545 s each on 16 vCPUs (AMD EPYC, Intel Xeon).", "levels of the glass in our DFT code, once with HSE06 and twice with dielectric-dependent PBE0, 6 runs (105 atoms): 219 to 463 s each on 16 vCPUs (AMD EPYC, Intel Xeon).", "melt and quench of the film with PET-MAD, 16 runs (132 atoms): 818 to 2,270 s each on 4 vCPUs (AMD EPYC, Intel Xeon).", "relaxation of the sheet on the film with PET-MAD and D3, 16 runs (168 atoms): 542 to 811 s each on 4 vCPUs (AMD EPYC).", "r²SCAN+rVV10 relaxation of the stack in our DFT code, 16 runs (168 atoms): 67 to 172 s each on 16 vCPUs (AMD EPYC, Intel Xeon)."]}